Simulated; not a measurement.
{"formula": "TiTe", "space_group": "Pnma", "property": "magnetic ordering temperature, exchange couplings and magnons", "method": {"name": "r²SCAN linear response, with a classical Monte Carlo", "program": "The DFT code and UppASD 6.0.2"}, "notes": ["The spins are turned slightly, with all the electrons free to relax, and the energy is mapped on E = −Σ J e·e over pairs of unit vectors, so a positive J favours parallel spins.", "The model leaves out anisotropy, which can hold a collinear order against a small gain.", "The Curie–Weiss temperature is much rougher than an ordering temperature, and can have the wrong sign where couplings compete.", "A coupling's neighbours are the number of such pairs that an atom of its first site has, on average.", "The values leave out spin–orbit coupling.", "The remaining notes are on the crystal's structure and ground state.", "r²SCAN can give a metal moments that are too large, or that the real one lacks, and can choose the wrong order."], "caution": "Some of these results are doubtful; see the notes after them.", "values": {"neel_temperature_K": null, "mean_field_temperature_K": null, "curie_weiss_temperature_K": 222, "model_keeps_the_order": false, "magnon_bandwidth_meV": null, "mean_spins_with_what_they_induce_μB": {"Ti": 1.31}, "chief_couplings": [{"pair": "Ti–Ti", "distance_Å": 3.35, "neighbours": 2, "spins": "opposed", "J_meV": -21.1}, {"pair": "Ti–Ti", "distance_Å": 3.47, "neighbours": 2, "spins": "parallel", "J_meV": 2.3}, {"pair": "Ti–Ti", "distance_Å": 3.85, "neighbours": 2, "spins": "parallel", "J_meV": 13.8}, {"pair": "Ti–Ti", "distance_Å": 4.54, "neighbours": 2, "spins": "opposed", "J_meV": 2.8}, {"pair": "Ti–Ti", "distance_Å": 5.19, "neighbours": 4, "spins": "parallel", "J_meV": 3.5}, {"pair": "Ti–Ti", "distance_Å": 6.4, "neighbours": 2, "spins": "opposed", "J_meV": 13.8}, {"pair": "Ti–Ti", "distance_Å": 7.71, "neighbours": 2, "spins": "parallel", "J_meV": 5.7}]}, "structure": {"cell": {"a": 6.81, "b": 3.855, "c": 6.85}, "sites": [["Ti", "4c", 0.0069, 0.25, 0.2], ["Te", "4c", 0.2167, 0.25, 0.581]], "relaxed_in": "r²SCAN", "starting_structure": "a calculated one from the Open Quantum Materials Database"}, "ground_state": {"method": "r²SCAN", "program": "dft", "energy_above_hull_meV_per_atom": 42, "magnetic_order": "antiferromagnetic"}, "notes_on_the_results": {"notes": ["The state that began with all its spins parallel has moments of quite other sizes, and lies 32 meV per spin above this order in r²SCAN, which is far more than in the model. So its spins don't follow the model, and none of these values can be relied on.", "In this calculation it is a metal.", "All of one atom's couplings add up to: Ti +70.5 meV. In such a sum each counts as positive where it favours this order. The model fades them out between 12 and 24 Å, and each sum is of the faded ones, though the chief couplings are given whole. In the model, parallel spins lie 6.6 meV per spin above this order, with the structure held.", "Cooled in UppASD, the model ends in a spiral or canted state, 0.88 meV per spin below this order. That gain is 2.4% of the cooled state's energy. In that state the Ti–Ti pairs at 3.35 Å that are opposed in this order have a mean cosine of −0.57, and the Ti–Ti pairs at 6.40 Å that are opposed in this order have a mean cosine of −0.58.", "In a classical Monte Carlo (UppASD) the cooled state orders at 134 K, against 279 K in mean field. Since that state isn't the collinear order that was calculated, neither of its temperatures is given as a value. Couplings from small turns may not hold so far from the calculated order, so they suggest only that turning some spins would lower it.", "The response is on a k-mesh of 500 points, with a smearing of 0.1 eV.", "A metal's distant couplings converge slowly. In our test on 142 metals of up to 16 atoms, by the force theorem, a k-mesh 1.5 times as fine, with the couplings faded out by 36 Å, changed the mean-field temperature by a median 1%. It changed those stiffnesses and magnon speeds that we would give as values by a median 3%, and one in ten by over 14%, and it reversed the order's stability against small turns in 9 of the metals."]}, "run_times": {"this_property": ["r²SCAN single point (8 atoms, 90 k-points, spin-polarised, light settings): 14 s on 4 vCPUs (AMD EPYC).", "r²SCAN single point with exchange couplings (8 atoms, 500 k-points, spin-polarised): 18 min on 16 vCPUs (Intel Xeon).", "UppASD, classical Heisenberg Monte Carlo temperature scan with the model's ground state (4 spins and 2,520 couplings per cell, supercells of some thousands of spins): 28 min on 4 vCPUs (AMD EPYC).", "Together these used 6.8 vCPU-hours."]}}